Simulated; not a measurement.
{"fragment": "cyclo[CH2CHCHCHCHCH]", "formula": "C6H7", "face": "TiSi(210)", "about": "Part of a network of reactions for the thermal atomic layer deposition of TiSi on itself. The slab was cut from the crystal at rev-vdW-DF2's lattice (a = 6.520, b = 3.632, c = 4.994 Å), and is 8.2 Å thick, with its lowest 56% of atoms held and Si outermost. In rev-vdW-DF2 it had the lowest surface energy of 38 endings of 9 low-index faces that aren't polar, each in its smallest cell, at chemical potentials midway between those of the film's equilibria with its two neighbouring solids. In rev-vdW-DF2's tests of this slab with Cl, CO and an adatom, a finer k-mesh than the energies' moved an energy of adsorption by up to 0.005 eV (0.3%), a wider cell (where the site was the same) by 0.006 eV (0.4%), and more held layers by 0.03 eV (1.6%), where the percentages are of those energies' mean size.", "method": "Plane-wave PAW DFT. rev-vdW-DF2 made the structures and vibrations, from starts that learned potentials proposed, and r²SCAN+rVV10, optB88-vdW and RPBE are single points on those structures. optB88-vdW is close kin to rev-vdW-DF2, so their agreement shows little, and RPBE has no dispersion, so it binds large fragments too weakly. A star marks what is adsorbed. Each fragment is alone in its cell on a clean face, where a film that grows is crowded and rough. Energies are electronic, with no zero-point energy unless they say so. The slab is Ti32Si32, with its lowest 36 atoms held, in a cell of 0.97 nm² by 25 Å, with a dipole correction. Its k-mesh is 2×2 shifted for structures and 3×3 shifted for energies, which are extrapolated from a Gaussian smearing of 0.2 eV. Each energy had a search for lower electronic states. rev-vdW-DF2's also tested for a magnet, and the other methods have spin only where it found one. Free molecules and solids were relaxed in rev-vdW-DF2 too, in cells and meshes of their own, and each method has one cutoff for them and the slab. Atoms count as bonded within 1.22 times the sum of their covalent radii plus 0.1 Å, and hollows of different stacking aren't told apart. Wavenumbers are with the slab held still, so by the reduced mass the stretch of a bond to one of its atoms is too low, by up to about half where that atom is much the lighter.", "search": "The learned potential PET-MAD relaxed 112 starts, which were made by docking it at random sites. It then tried 96 changes to the lowest. Another learned potential relaxed 144 more starts. DFT relaxed 5 of the proposed structures.", "known_errors": ["Against 9 binding energies of H, O and small molecules on Ru, Rh and Ir, derived from measurements, the mean absolute error was 0.33 eV (29% of the mean size) in rev-vdW-DF2, 0.49 (43%) in r²SCAN+rVV10, 0.33 (29%) in optB88-vdW and 0.29 (25%) in RPBE. In rev-vdW-DF2, all of them were too strong. RPBE's error is mostly that of NH₃ and two alkanes, which it binds too weakly or not at all. In rev-vdW-DF2, 7 differences between them of over 0.2 eV (0.61 on average) were 25% off, and 100% had the right sign. So rev-vdW-DF2 missed our pass mark (0.2 eV and 25%, with differences under 50% off and 85% right in sign). Trends between faces are barely tested. No measured case had a halogen, a precursor or a large ligand, or was on Mo or a compound.", "A random 75 early fragments were searched again, about three times as hard and from another seed. In rev-vdW-DF2 that found a state over 0.1 eV lower (3% of a mean formation energy) in 6 of them, by at most 0.8 eV. The larger ones among them had had about 50 to 65 starts on PET-MAD, where later ones have 112."], "first_starts_that_became_something_else_on_PET-MAD": {"cyclo[CCHCH2CHCHCH]* + H*": 3, "[CH]1[CH][CH]2[CH][CH]2[CH2]1*": 1}, "formation_energy_eV": {"reaction": "6 CH4(g) → cyclo[CH2CHCHCHCHCH]* + 8.5 H2(g)", "rev-vdW-DF2": 5.89, "r²SCAN+rVV10": 6.8, "optB88-vdW": 5.93, "RPBE": 8.03, "range": "2.14 eV, 32% of their mean size (0.91 eV without RPBE)", "signs": "agree"}, "in_rev-vdW-DF2": {"bonded": "C to 1 Ti (×3); C to 1 Si; C to 1 Si and 1 Ti", "bonds_to_the_slab_Å": {"C1–Ti(s)": [2.34], "C3–Ti(s)": [2.3], "C5–Ti(s)": [2.57], "C10–Si(s)": [1.91], "C12–Si(s)": [2.38], "C12–Ti(s)": [2.53]}, "own_bonds_Å": {"C1–C3": 1.41, "C3–C5": 1.44, "C5–C7": 1.53, "C7–C10": 1.51, "C1–C12": 1.42, "C10–C12": 1.53}, "bader_charge_e": -1.22, "bader_charges_e": {"C1": -0.13, "C3": -0.16, "C5": -0.29, "C7": 0.05, "C10": -0.56, "C12": -0.24}, "work_function_eV": {"clean": 4.59, "with_it": 4.08}, "d_band_centre_of_the_bonded_atoms_when_clean_eV": 0.99, "largest_move_of_a_slab_atom_Å": 0.25, "poses_and_their_eV_above_it_on_the_structures_mesh": [["C to 1 Ti (×3); C to 1 Si; C to 1 Si and 1 Ti", 0.0], ["C to 1 Ti (×3); C to 1 Si and 1 Ti; C to 1 Si", 0.0], ["C to 1 Si; C to 1 Ti (×2)", 0.03], ["C to 1 Ti (×2); C to 1 Si", 0.09]], "structure_Å": "C1 0.00 0.00 2.09; H2 -1.02 0.23 2.39; C3 0.45 -1.33 1.94; H4 -0.21 -2.17 2.17; C5 1.84 -1.50 1.61; H6 2.18 -2.55 1.62; C7 2.77 -0.53 2.35; H8 2.62 -0.66 3.44; H9 3.83 -0.75 2.13; C10 2.41 0.87 1.92; H11 2.88 1.67 2.52; C12 0.90 1.05 1.77; H13 0.52 2.08 1.85; Ti(s) 0.32 -0.46 -0.18; Si(s) 2.50 0.97 0.01"}, "run_times": ["a search for a fragment's poses with the learned potential PET-MAD (77 atoms): 453 s on 16 vCPUs (Intel Xeon).", "relaxations with a learned potential, and not DFT (77 atoms): 26 s on one shared H100.", "rev-vdW-DF2 relaxation of a slab, 6 runs (64 to 77 atoms): 52 to 324 s each on 16 vCPUs (Intel Xeon).", "rev-vdW-DF2 single point on a slab, with a search for lower electronic states, 4 runs (64 to 77 atoms): 60 to 587 s each on 16 vCPUs (AMD EPYC, Intel Xeon).", "r²SCAN+rVV10 single point on a slab, with a search for lower electronic states, 2 runs (64 to 77 atoms): 148 to 346 s each on 16 vCPUs (Intel Xeon).", "optB88-vdW single point on a slab, with a search for lower electronic states, 2 runs (64 to 77 atoms): 72 to 81 s each on 16 vCPUs (Intel Xeon).", "RPBE single point on a slab, with a search for lower electronic states, 2 runs (64 to 77 atoms): 32 to 58 s each on 16 vCPUs (AMD EPYC, Intel Xeon).", "rev-vdW-DF2 force constants of an adsorbate by finite differences in the DFT code, 3 runs (77 atoms): 417 to 485 s each on 16 vCPUs (AMD EPYC, Intel Xeon)."]}